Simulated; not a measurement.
{"series": "H on the dangling bonds in a stack of HfO₂ on GaAs(110)", "what_changes": "the site", "about": "These values are gathered from the members' own records, and the series may have further members that aren't given here. A pair of members is compared in the methods that have both. The methods disagree on it if two put it in opposite orders, each by more than any stated margin, and it's otherwise too close to tell if one is within that margin. Signs are counted likewise. A percentage is null where the mean size is within the margin. Agreement between methods doesn't show that they're right.", "quantities": [{"quantity": "the binding energy against the free atoms or radicals, in eV, with the Fermi level at mid-gap in GaAs", "methods_and_checks": ["Plane-wave PAW DFT, with waves that fade out about a cutoff of 510 eV and end at 561, the one k-point (¼, ¼, ¼) and 0.01 eV of Gaussian smearing. The meta-GGA r²SCAN and the screened hybrid HSE06 each relaxed all the atoms, at a fixed lattice. The learned potential PET-MAD proposed the forms. Each defect is in its lowest held charge, and a group such as OH is whole unless a note says otherwise. A layer's band edges are calculated apart, in the same functional on a k-mesh, and lined up by the potential at its inner atoms. They are the bulk material's, and lack a thin layer's confinement, though a monolayer's are those of the lone sheet. A crystal's have r²SCAN's shift from spin–orbit coupling, which nothing else has, and a glass's lie in the tails of its bands. Against 10 measured activation energies of H₂'s reaction with dangling bonds and of the H's loss, with zero-point terms, HSE06 was 0.35 eV off on average (16% of their size). That missed our marks, but beat predicting no change between like cases. The others' mean misses were: HISS 0.36 eV (17%), r²SCAN 0.39 eV (18%). At the Si and Ge of a channel, its barriers counted from H₂ in the gas were on average 0.33 eV too low (21%), and its energies to free an H atom 0.48 eV too high (18%). Some of the measured barriers count from H₂ dissolved in the oxide, which could move that first error by 0.1 eV (6%) either way. Those are all in Si, SiGe, SiC or SiO₂, and no other material's, passivant's or step's energy was checked. r²SCAN's anharmonic X–H stretches were on average 2.6% from 12 measured ones, some of them on free surfaces. That failed our check, as it did no better between like cases than predicting no change. Against 10 measured levels of dangling bonds at Si and SiC under SiO₂, HSE06 was 0.58 eV off on average (28% of the gap). That failed our check, as it did no better between like cases than predicting no change. On Si its +1/0 levels were on average 0.31 eV too low (28%), and its 0/−1 levels 0.13 eV too high (12%). On SiC those of a C adatom over a second-layer C, which may not be the measured centre, were 2.01 eV too high (62%). Against 46 measured levels of main-group defects in bulk crystals, placed in the middle of such stacks' channels, HSE06 gave a value for 43, and was 0.13 eV off on average (7% of the gap). That missed our marks, but beat predicting no change between like cases. Against 24 measured levels of transition metals placed likewise, HSE06 was 0.18 eV off on average (13% of the gap). That passed our check. Against 9 measured levels in insulators, which are less surely assigned, HSE06 gave a value for 7, and was 0.54 eV off on average (8% of the insulator's calculated gap), mostly too low. That missed our marks, but beat predicting no change between like cases. Against 36 measured valence offsets at insulators, HSE06 was 0.73 eV off on average (36% of their size), mostly too low. That missed our marks, but beat predicting no change between like cases. HSE06's isotropic hyperfine couplings were a median of 22% from 9 measured ones. That missed our marks, but beat predicting no change between like cases. For HfO₂ on GaAs(110), the HSE06 barrier for holes from GaAs into amorphous HfO₂, as a mean over its interfaces, is 0.92 eV (38%) over the median of 3 laboratories' measurements, which span 0.8 eV. For HfO₂ on GaAs(110), the HSE06 barrier for electrons from the valence edge of GaAs into amorphous HfO₂, as a mean over its interfaces, is 1.04 eV (32%) under one laboratory's measurement. On HfO₂ on GaAs(110): Its faces' As was allowed to bond to the film's metal but not to O, which sets a large dipole. One As atom there is threefold. In HSE06 the film's bands, and probably its defects' levels with them, lie 1.1 eV lower against the channel than on a cation-terminated (001) face, and the barrier for electrons is 1.0 eV in place of 2.1."], "members": [{"member": "a dangling bond on As, backed by three Ga, at H101, 0.9 Å into the GaAs from interface 1, the upper (110) face of GaAs under HfO₂", "note": "At mid-gap HSE06 has the charge −1 when bare, and 0 with the passivant.", "HSE06": 1.77, "HISS": 1.78, "r²SCAN": 1.82}, {"member": "a dangling bond on As, backed by three Ga, at H110, 1.1 Å into the GaAs from interface 2, the lower (110) face of GaAs under HfO₂", "note": "At mid-gap HSE06 has the charge −1 when bare, and 0 with the passivant. In HSE06's charge −1 the passivant has left the defect's own atoms, and bonds to Hf140 and Hf198. With the passivant: In HSE06's charge −1 every held start rebonded, so that the defect left the site at which it was made, or spread into the glass. A level to a charge that stayed includes that rearrangement, which needn't be undone when the carrier returns. With the passivant: In r²SCAN charge −2 lies 0.94 eV lower, by its relaxation alone, once the defect has moved to a site nearby, which isn't counted here. With the passivant: In HSE06 these atoms have left their sites in the clean stack, by up to 1.6 Å: in charge −2, As12. The energies and levels of such a charge include that rearrangement. With the passivant: In HSE06's charge −1 one of the stack's own H atoms has left its bond (As12–H110), which makes another defect. Its energy and levels include that reaction.", "HSE06": 2.5, "HISS": 2.59, "r²SCAN": 2.5}, {"member": "a dangling bond on Ga, backed by three As, at H103, 0.9 Å into the GaAs from interface 1, the upper (110) face of GaAs under HfO₂", "note": "At mid-gap HSE06 has the charge +1 when bare, and 0 with the passivant. ", "HSE06": 2.69, "HISS": 2.78, "r²SCAN": 2.86}, {"member": "a dangling bond on Ga, backed by three As, at H104, 0.9 Å into the GaAs from interface 2, the lower (110) face of GaAs under HfO₂", "note": "At mid-gap HSE06 has the charge +1 when bare, and 0 with the passivant.", "HSE06": 2.55, "HISS": 2.64, "r²SCAN": 2.71}], "agreement": {"margin": 0.05, "all methods": {"on_each_member's_sign": {"agree": 4, "disagree": 0}, "on_each_pair's_order": {"agree": 5, "disagree": 0, "too_close_to_tell": 1}}, "HISS against HSE06": {"on_each_member's_sign": {"agree": 4, "disagree": 0}, "on_each_pair's_order": {"agree": 5, "disagree": 0, "too_close_to_tell": 1}, "mean_difference": 0.07, "mean_absolute_difference_as_percent_of_the_mean_size": 2.9, "mean_absolute_difference_in_changes_between_members_as_percent_of_their_mean_size": 8.5}, "r²SCAN against HSE06": {"on_each_member's_sign": {"agree": 4, "disagree": 0}, "on_each_pair's_order": {"agree": 5, "disagree": 0, "too_close_to_tell": 1}, "mean_difference": 0.095, "mean_absolute_difference_as_percent_of_the_mean_size": 4.0, "mean_absolute_difference_in_changes_between_members_as_percent_of_their_mean_size": 22.1}}}, {"quantity": "the energy that passivation takes up, in eV, with atoms exchanged with their elements and the Fermi level at mid-gap in GaAs", "methods_and_checks": ["Plane-wave PAW DFT, with waves that fade out about a cutoff of 510 eV and end at 561, the one k-point (¼, ¼, ¼) and 0.01 eV of Gaussian smearing. The meta-GGA r²SCAN and the screened hybrid HSE06 each relaxed all the atoms, at a fixed lattice. The learned potential PET-MAD proposed the forms. Each defect is in its lowest held charge, and a group such as OH is whole unless a note says otherwise. A layer's band edges are calculated apart, in the same functional on a k-mesh, and lined up by the potential at its inner atoms. They are the bulk material's, and lack a thin layer's confinement, though a monolayer's are those of the lone sheet. A crystal's have r²SCAN's shift from spin–orbit coupling, which nothing else has, and a glass's lie in the tails of its bands. Against 10 measured activation energies of H₂'s reaction with dangling bonds and of the H's loss, with zero-point terms, HSE06 was 0.35 eV off on average (16% of their size). That missed our marks, but beat predicting no change between like cases. The others' mean misses were: HISS 0.36 eV (17%), r²SCAN 0.39 eV (18%). At the Si and Ge of a channel, its barriers counted from H₂ in the gas were on average 0.33 eV too low (21%), and its energies to free an H atom 0.48 eV too high (18%). Some of the measured barriers count from H₂ dissolved in the oxide, which could move that first error by 0.1 eV (6%) either way. Those are all in Si, SiGe, SiC or SiO₂, and no other material's, passivant's or step's energy was checked. r²SCAN's anharmonic X–H stretches were on average 2.6% from 12 measured ones, some of them on free surfaces. That failed our check, as it did no better between like cases than predicting no change. Against 10 measured levels of dangling bonds at Si and SiC under SiO₂, HSE06 was 0.58 eV off on average (28% of the gap). That failed our check, as it did no better between like cases than predicting no change. On Si its +1/0 levels were on average 0.31 eV too low (28%), and its 0/−1 levels 0.13 eV too high (12%). On SiC those of a C adatom over a second-layer C, which may not be the measured centre, were 2.01 eV too high (62%). Against 46 measured levels of main-group defects in bulk crystals, placed in the middle of such stacks' channels, HSE06 gave a value for 43, and was 0.13 eV off on average (7% of the gap). That missed our marks, but beat predicting no change between like cases. Against 24 measured levels of transition metals placed likewise, HSE06 was 0.18 eV off on average (13% of the gap). That passed our check. Against 9 measured levels in insulators, which are less surely assigned, HSE06 gave a value for 7, and was 0.54 eV off on average (8% of the insulator's calculated gap), mostly too low. That missed our marks, but beat predicting no change between like cases. Against 36 measured valence offsets at insulators, HSE06 was 0.73 eV off on average (36% of their size), mostly too low. That missed our marks, but beat predicting no change between like cases. HSE06's isotropic hyperfine couplings were a median of 22% from 9 measured ones. That missed our marks, but beat predicting no change between like cases. For HfO₂ on GaAs(110), the HSE06 barrier for holes from GaAs into amorphous HfO₂, as a mean over its interfaces, is 0.92 eV (38%) over the median of 3 laboratories' measurements, which span 0.8 eV. For HfO₂ on GaAs(110), the HSE06 barrier for electrons from the valence edge of GaAs into amorphous HfO₂, as a mean over its interfaces, is 1.04 eV (32%) under one laboratory's measurement. On HfO₂ on GaAs(110): Its faces' As was allowed to bond to the film's metal but not to O, which sets a large dipole. One As atom there is threefold. In HSE06 the film's bands, and probably its defects' levels with them, lie 1.1 eV lower against the channel than on a cation-terminated (001) face, and the barrier for electrons is 1.0 eV in place of 2.1."], "members": [{"member": "a dangling bond on As, backed by three Ga, at H101, 0.9 Å into the GaAs from interface 1, the upper (110) face of GaAs under HfO₂", "note": "At mid-gap HSE06 has the charge −1 when bare, and 0 with the passivant.", "HSE06": 0.5, "HISS": 0.48, "r²SCAN": 0.52}, {"member": "a dangling bond on As, backed by three Ga, at H110, 1.1 Å into the GaAs from interface 2, the lower (110) face of GaAs under HfO₂", "note": "At mid-gap HSE06 has the charge −1 when bare, and 0 with the passivant. In HSE06's charge −1 the passivant has left the defect's own atoms, and bonds to Hf140 and Hf198. With the passivant: In HSE06's charge −1 every held start rebonded, so that the defect left the site at which it was made, or spread into the glass. A level to a charge that stayed includes that rearrangement, which needn't be undone when the carrier returns. With the passivant: In r²SCAN charge −2 lies 0.94 eV lower, by its relaxation alone, once the defect has moved to a site nearby, which isn't counted here. With the passivant: In HSE06 these atoms have left their sites in the clean stack, by up to 1.6 Å: in charge −2, As12. The energies and levels of such a charge include that rearrangement. With the passivant: In HSE06's charge −1 one of the stack's own H atoms has left its bond (As12–H110), which makes another defect. Its energy and levels include that reaction.", "HSE06": -0.23, "HISS": -0.33, "r²SCAN": -0.16}, {"member": "a dangling bond on Ga, backed by three As, at H103, 0.9 Å into the GaAs from interface 1, the upper (110) face of GaAs under HfO₂", "note": "At mid-gap HSE06 has the charge +1 when bare, and 0 with the passivant. ", "HSE06": -0.42, "HISS": -0.52, "r²SCAN": -0.52}, {"member": "a dangling bond on Ga, backed by three As, at H104, 0.9 Å into the GaAs from interface 2, the lower (110) face of GaAs under HfO₂", "note": "At mid-gap HSE06 has the charge +1 when bare, and 0 with the passivant.", "HSE06": -0.28, "HISS": -0.38, "r²SCAN": -0.38}], "agreement": {"margin": 0.05, "all methods": {"on_each_member's_sign": {"agree": 4, "disagree": 0}, "on_each_pair's_order": {"agree": 5, "disagree": 0, "too_close_to_tell": 1}}, "HISS against HSE06": {"on_each_member's_sign": {"agree": 4, "disagree": 0}, "on_each_pair's_order": {"agree": 5, "disagree": 0, "too_close_to_tell": 1}, "mean_difference": -0.08, "mean_absolute_difference_as_percent_of_the_mean_size": 22.4, "mean_absolute_difference_in_changes_between_members_as_percent_of_their_mean_size": 8.5}, "r²SCAN against HSE06": {"on_each_member's_sign": {"agree": 4, "disagree": 0}, "on_each_pair's_order": {"agree": 5, "disagree": 0, "too_close_to_tell": 1}, "mean_difference": -0.0275, "mean_absolute_difference_as_percent_of_the_mean_size": 20.3, "mean_absolute_difference_in_changes_between_members_as_percent_of_their_mean_size": 22.4}}}]}